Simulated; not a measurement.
{"formula": "NiMnI4", "space_group": "R-3m", "property": "band gap and magnetic moments under pressure", "method": {"name": "r²SCAN+U+rVV10 (U = 2.4 eV on Ni and 1.7 eV on Mn), from cells of slightly less and more volume with the shape and atoms relaxed, at 0 K", "program": "dft", "known_error": "In our tests of r²SCAN on nine mostly stiff crystals without moments, the gap's dE/d ln V was on average 1.0 eV from the measured one and its dE/dP 7 meV per GPa, though a soft crystal's error per GPa can be many times that, and those tests say nothing of a magnet's slopes."}, "notes": ["Its molecules, chains or layers are only weakly bound to one another, so the modulus, and any slope per GPa, is rough.", "The slopes leave out spin–orbit coupling, which can change them.", "The remaining notes are on the crystal's structure and ground state.", "In our tests on five chlorides and bromides, the gap in r²SCAN with a U was up to 1.5 eV too narrow.", "With spin–orbit coupling a gap in r²SCAN+U+rVV10 is usually too narrow, so it needn't be nearer the real one than the gap without.", "r²SCAN+U+rVV10 can choose the wrong magnetic order, or give one to a crystal that really has none."], "caution": "Some of these results are doubtful; see the notes after them.", "structure": {"cell": {"a": 4.037, "c": 40.58}, "sites": [["Ni", "3a", 0, 0, 0], ["Mn", "3b", 0, 0, 0.5], ["I", "6c", 0, 0, 0.2088], ["I", "6c", 0, 0, 0.3709]], "relaxed_in": "r²SCAN+U+rVV10 (U = 2.4 eV on Ni and 1.7 eV on Mn)", "starting_structure": "a calculated one, made by putting other elements into a structure from the Materials Project or the Crystallography Open Database and relaxing it with the learned potential PET-OMat"}, "values": {"gap_slope_with_pressure_meV_per_GPa": -11.9, "gap_slope_with_log_volume_eV": 0.23, "least_direct_gap_slope_with_log_volume_eV": -0.21, "log_moment_slope_with_log_volume": 0.04, "hydrostatic_bulk_modulus_GPa": 18.9}, "ground_state": {"method": "r²SCAN+U+rVV10", "program": "dft", "energy_above_hull_meV_per_atom": 9, "band_gap_eV": 1.5, "band_gap_with_spin_orbit_eV": 1.19, "magnetic_order": "ferrimagnetic"}, "notes_on_the_results": {"notes": ["With 2% less and more volume (steps of 0.02 in ln V), and the shape and atoms relaxed, in the same magnetic order, the pressure changes by +0.42 and −0.34 GPa, which is a bulk modulus of 18.9 GPa. Each 1% of volume changes a by 0.17% and c by 0.66%.", "The r²SCAN+U+rVV10 gap changes by −4 meV when squeezed and by +5 meV when stretched, so dE/d ln V is 0.23 eV and dE/dP is −11.9 meV per GPa.", "The least direct gap changes by +5 meV when squeezed and by −4 meV when stretched, so its dE/d ln V is −0.21 eV and its dE/dP is 11.2 meV per GPa.", "The integral of the spin density's size, which is 1.18 μB per atom, changes by −0.09% when squeezed and by +0.08% when stretched, so d ln m/d ln V is 0.04. The net moment doesn't change.", "A slope of under 1 eV in the volume is within the method's error, so even its sign is unsure."]}, "run_times": {"this_property": ["r²SCAN+U+rVV10 relaxation in a fixed cell, 5 runs (6 atoms, 256 k-points, spin-polarised): from 8 s (2 steps) to 18 s (3 steps) on 16 vCPUs (Intel Xeon), summing to 61 s.", "r²SCAN+U+rVV10 single point with band energies (6 atoms, 256 k-points, bands at 26 k-points, spin-polarised): 11 s on 4 vCPUs (AMD EPYC).", "r²SCAN+U+rVV10 single point with band energies, 2 runs (6 atoms, 256 k-points, bands at 26 k-points, spin-polarised): 9 to 12 s each on 16 vCPUs (Intel Xeon).", "Together these used 23 vCPU-minutes."]}}